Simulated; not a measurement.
{"formula": "Li2UTe3", "space_group": "C2/m", "property": "Bader charges", "method": {"name": "r²SCAN+rVV10, with Bader's analysis of the density", "program": "our DFT code", "known_error": "In our tests on over 100 crystals, our DFT code's and VASP's mean charges of an element differed by 0.01 e in the median, and by about 0.3 e at most, in perchlorates, where our DFT code's match a calculation with all the electrons."}, "notes": ["A Bader charge is not an oxidation state: in a salt it's usually smaller, and in an alloy it also counts how the atoms share the space.", "Our own script averages the atoms' charges, and gives any maximum of the density on a bond between two like atoms of a non-metal or metalloid to those atoms.", "Electrons between the atoms, as in an electride, count as an atom's unless the density has a maximum there.", "The values leave out spin–orbit coupling.", "The remaining notes are on the crystal's structure and ground state.", "A partly filled 5f shell has several states in r²SCAN, and a calculation can end in one that is up to 0.1 eV per atom above the lowest, with another gap and another ranking of the magnetic orders. In our tests, r²SCAN's volumes for metals with moments on uranium ran from 4% too small to 7% too large.", "DFT can miss strong correlation in the 5f bands of uranium, so the real states at the Fermi level may be quite different.", "r²SCAN+rVV10 can give a metal moments that are too large, or that the real one lacks, and can choose the wrong order."], "caution": "The crystal's structure or ground state is in some doubt; see the notes after the results.", "structure": {"cell": {"a": 7.469, "b": 12.986, "c": 7.39, "beta": 109.67}, "sites": [["Li", "2a", 0, 0, 0], ["Li", "2d", 0, 0.5, 0.5], ["Li", "4g", 0, 0.3284, 0], ["U", "4h", 0, 0.1663, 0.5], ["Te", "4i", 0.2478, 0, 0.7573], ["Te", "8j", 0.2489, 0.1677, 0.2484]], "relaxed_in": "r²SCAN+rVV10", "starting_structure": "a calculated one, made by putting other elements into a structure from the Materials Project or the Crystallography Open Database and relaxing it with the learned potential PET-OMat"}, "values": {"mean_charges_e": {"Li": 0.9, "U": 1.75, "Te": -1.19}, "mean_basin_volumes_Å3": {"Li": 4.3, "U": 22.5, "Te": 45.9}}, "ground_state": {"method": "r²SCAN+rVV10", "program": "our DFT code", "energy_above_hull_meV_per_atom": 36, "magnetic_order": "ferromagnetic", "kind_of_order_is_decided_in_this_method": false}, "notes_on_the_results": {"notes": ["The remaining notes are on the crystal's structure and ground state.", "The ground state's moments on uranium are the spins alone, without the orbital moments that spin–orbit coupling brings. The real moments on uranium, and their order, may be quite different, and in many such metals they vanish.", "The magnetic order is undecided, since the states that were compared may fill their orbitals differently.", "The ground state's bands, in r²SCAN+rVV10, touch or overlap only slightly, and that functional can close a real gap.", "Spin–orbit coupling takes the ground state's density of states at the Fermi level from 0.17 to 0.00 per eV per atom."]}, "run_times": {"this_property": ["Our DFT code, r²SCAN+rVV10 single point with Bader charges (12 atoms, 288 k-points, spin-polarised): 8.8 min on 16 vCPUs (Intel Xeon)."]}}